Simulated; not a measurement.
{"formula": "Zn2GeO4", "space_group": "R-3", "property": "refractive index and optical absorption", "method": {"name": "r²SCAN by independent particles, moved to HSE06's gap, without excitons, local fields, phonons or spin–orbit coupling", "program": "dft", "known_error": "In our tests on 54 crystals with direct gaps over 1.2 eV, it missed the refractive index measured below the gap by 3% on average, while Abbe numbers were about a quarter too high, and absorption near the edge was often only half the measured."}, "notes": ["The remaining notes are on the crystal's structure and ground state.", "A real form can lie above another if it is made at high pressure or temperature. DFT can also misrank two forms, as r²SCAN puts rutile above anatase, and hcp Co above bcc.", "The gap in r²SCAN is typically 20 to 30% too narrow, by our tests."], "caution": "The crystal's structure or ground state is in some doubt; see the notes after the results.", "structure": {"cell": {"a": 14.25, "c": 9.515}, "sites": [["Zn", "18f", 0.0215, 0.2118, 0.0843], ["Zn", "18f", 0.0244, 0.2153, 0.4172], ["Ge", "18f", 0.0197, 0.2143, 0.7499], ["O", "18f", 0.0026, 0.3279, 0.7484], ["O", "18f", 0.0844, 0.2089, 0.9037], ["O", "18f", 0.0878, 0.2107, 0.5976], ["O", "18f", 0.1015, 0.214, 0.2501]], "relaxed_in": "r²SCAN", "starting_structure": "a measured one from the Crystallography Open Database"}, "values": {"refractive_index_at_long_wavelengths": 1.74, "electronic_permittivity": 3.04, "refractive_index_at_589_nm": 1.77, "refractive_index_at_589_nm_by_polarisation": {"across c": 1.77, "along c": 1.79}, "birefringence_at_long_wavelengths": 0.023, "birefringence_at_589_nm": 0.024, "abbe_number": 34, "onset_of_direct_absorption_at_1_per_μm_eV": 4.12, "onset_above_band_gap_eV": 0.05, "onset_of_direct_absorption_at_10_per_μm_eV": 4.8, "direct_absorption_at_589_nm_per_μm": 0, "efficiency_of_an_ideal_solar_cell_0.5_μm_thick_by_direct_absorption_percent": 0.0}, "measured": ["Measured: refractive index 1.802 (hexagonal, at 589 nm, along c).", "Measured: refractive index 1.769 (hexagonal, at 589 nm, in the basal plane).", "Measured: refractive index 1.802 (at 589 nm, greatest principal value)."], "ground_state": {"method": "r²SCAN", "program": "dft", "energy_above_hull_meV_per_atom": 8, "magnetic_order": "none"}, "notes_on_the_results": {"notes": ["Every transition is moved up by 1.34 eV, which makes the least direct gap 4.07 eV, as in HSE06. That is also its band gap.", "The transition across r²SCAN's least direct gap, at Γ, is forbidden or nearly so: its Kane energy 2|p|²/m is under 0.01 eV. The first transition at that point whose mean Kane energy is 1 eV or more lies 0.05 eV higher.", "The polarisations' onsets lie close together: their spread, from where one reaches 1 per μm to where all do, is 0.02 eV.", "The onsets share the error of HSE06's gap. In our tests on crystals other than halides to which it gave 4 to 6 eV, HSE06 missed 14 measured band gaps by 0.4 eV on average, nearly always too narrow, and 28 edges of absorption by as much, either way.", "The remaining notes are on the crystal's structure and ground state.", "The crystal lies 8 meV per atom above another structure of this formula, one from Alexandria in space group P4_122."]}, "run_times": {"this_property": ["HSE06 single point (42 atoms, 3×3×3 k-mesh): 2.2 min on 16 vCPUs (AMD EPYC).", "r²SCAN single point with independent-particle optics (42 atoms, 28 k-points, 121 empty bands): 15 min on 4 vCPUs (AMD EPYC).", "r²SCAN single point with independent-particle optics (42 atoms, 28 k-points, 1 k-point for the optics, 65 empty bands): 30 s on 16 vCPUs (Intel Xeon).", "Together these used 1.7 vCPU-hours."]}}